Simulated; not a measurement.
{"formula": "Y3Co8Ga", "space_group": "R3m", "property": "plasma frequency and Fermi velocity", "method": {"name": "r²SCAN", "program": "The DFT code and BoltzTraP2 26.3.1", "known_error": "In our tests on 28 metals, its plasma frequencies missed the measured ones by 13% in the median and were mostly too high, most of all in the magnets Fe and FeSn, at 1.7 and 2.6 times the measured."}, "notes": ["BoltzTraP2 interpolated the bands from 132 irreducible k-points. The sums over the Fermi surface are at 300 K, without spin–orbit coupling. The plasma frequency is Drude's, unscreened. All electrons are taken to have one mean free path λ, which isn't calculated. Correlations that make electrons heavier are left out.", "These are the figures of the magnetic order that is given, and can change much with that order.", "The remaining notes are on the crystal's structure and ground state.", "r²SCAN puts the magnetic metals Cr, Fe and Co too low in energy beside many of their compounds, so one that has been made can seem unstable, most of all where that element is among its competing phases.", "r²SCAN can give a metal moments that are too large, or that the real one lacks, and can choose the wrong order."], "values": {"plasma_frequency_eV": 2.39, "rms_fermi_velocity_1e5_m_per_s": 1.9, "resistivity_times_mean_free_path_1e-16_ohm_m2": 19.8, "lowest_plasma_frequency_eV": 2.2, "highest_plasma_frequency_eV": 2.73, "resistivity_times_mean_free_path_along_best_axis_1e-16_ohm_m2": 18.7, "resistivity_times_mean_free_path_along_worst_axis_1e-16_ohm_m2": 20.5, "spin_polarisation_of_current_percent": 46}, "structure": {"cell": {"a": 5.026, "c": 24.379}, "sites": [["Y", "3a", 0, 0, 0], ["Y", "3a", 0, 0, 0.1288], ["Y", "3a", 0, 0, 0.5106], ["Co", "3a", 0, 0, 0.3135], ["Co", "3a", 0, 0, 0.8153], ["Co", "9b", 0.1616, 0.8384, 0.9013], ["Co", "9b", 0.1672, 0.8328, 0.3968], ["Ga", "3a", 0, 0, 0.6333]], "relaxed_in": "r²SCAN", "starting_structure": "a calculated one from the Alexandria database"}, "ground_state": {"method": "r²SCAN", "program": "dft", "energy_above_hull_meV_per_atom": 114, "magnetic_order": "ferromagnetic"}, "notes_on_the_results": {"notes": ["The plasma frequency is 2.20 eV in the ab plane and 2.73 along c, with a root mean square of 2.39.", "The resistivity times λ is 20.5 × 10⁻¹⁶ Ω m² in the ab plane and 18.7 along c, with a harmonic mean of 19.8.", "The mean plasma frequency is 2.04 eV for the majority spin and 1.24 eV for the minority spin, which add in squares. In these sums the two spins have 0.27 and 0.62 states per eV and atom, with root-mean-square velocities of 2.95 and 1.18 × 10⁵ m/s. With one relaxation time, the current's spin polarisation is 46%, in favour of the majority spin."]}, "run_times": {"this_property": ["r²SCAN single point with band energies, 3 runs (12 atoms, 512 k-points, spin-polarised): from 20 s (bands at 58 k-points) to 2.1 min (bands at 320 k-points) on 16 vCPUs, summing to 3.6 min.", "BoltzTraP2, band interpolation and Boltzmann transport, 2 runs (12 atoms, 17 bands): 8 s (58 irreducible k-points) and 10 s (132 irreducible k-points) on 4 vCPUs (Intel Xeon).", "Together these used 59 vCPU-minutes."]}}